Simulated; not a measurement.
{"formula": "LiNbO3", "space_group": "R3c", "property": "a dopant's or impurity's charge states, levels and formation energy", "of": {"defect": "Sr on Li's site"}, "series": ["Guests on Li's site in LiNbO3 (R3c)", "Sr on Li's site in different crystals"], "results": {"r²SCAN": {"method": {"name": "r²SCAN supercell at one k-point, searched from several starting structures in PBEsol, corrected for its size, and set against HSE06's band edges, with the energies of the states that are stable or nearly so from a larger supercell of 190 atoms", "program": "VASP 6.6.1 for the supercells and the alignment of the band edges, and our DFT code for the host's permittivities, gap in HSE06 and competing phases, with our own scripts for the search, the relaxations and the size correction", "known_error": "As it's run here, 16 levels of single donors were 0.12 eV from measured ones on average, or 39% of their mean depth. It gave no value for 4 more, which may be the harder ones. The tests of the method as it's run here weren't blind: the calculation, and our rules for which values count, were refined after results on those cases had been seen, though nothing was fitted to them. With earlier builds and no larger supercell, a blind test missed our pass mark on 20 donors, whose depths were 0.15 eV from measured ones on average (75% of the mean depth). Formation energies were checked only for 8 interstitial 3d metals in Si, and were 0.43 eV (16%) from measured ones on average, and mostly too low.", "formation_energies": "They are VASP's, all lowered by 0.26 eV, which is our DFT code's difference from it on single points at a charge of +1, each with its own elements. That is because VASP's PAW files here are lighter. At a charge of 0 the shifted energy still lies about 0.11 eV below our DFT code's."}, "values": {"host_band_gap_in_HSE06_eV": 5.03, "stable_charges": [1, 0], "further_charges_may_be_stable": true, "transition_levels": [{"charges": "+1/0", "above_valence_band_eV": null, "below_conduction_band_eV": null}], "formation_energy_with_fermi_level_at_valence_band_top_eV": {"+1": -2.27, "0": null}, "formation_energy_with_fermi_level_in_mid_gap_eV": 0.24, "growth_for_these_energies": {"favours_the_defect": "most", "chemical_potentials_from_elements_at_0_K_eV": {"Sr": -3.66, "Li": -1.75}, "in_equilibrium_with": ["solid LiNbO₂ from the Materials Project", "solid Li₃NbO₄ from the Materials Project", "solid SrNb₂O₆ from the Materials Project"]}, "unpaired_electrons": {"+1": 0, "0": 1}}, "bader_charges": {"method": "Bader's partition of r²SCAN's density in our DFT code, on VASP's structures and spins, in units of e. They are usually much smaller than formal charges.", "by_the_cell's_charge": {"+1": {"guest": 1.57, "atom_that_it_replaces": 0.91, "nearest_neighbours": [{"element": "O", "count": 6, "mean_charge": -1.26, "in_the_perfect_crystal": -1.26}]}}}, "second_code": {"method": "Our DFT code repeated the stable states in r²SCAN as single points on VASP's structures and spins, with its own PAW files and its own energies of the elements. It then searched each for a lower electronic state, with the spin free and the atoms held. The structures, the band edges, any change in a larger supercell and any hydrogen-like estimate are taken from the first calculation, so those aren't checked. For a localised carrier only the closed shell at its structure was repeated, since its energy is taken from that.", "formation_energy_from_the_elements_in_mid_gap": {"dft_eV": -1.67, "difference_as_percent": -18.0}, "search_by_charge": {"+1": "It found no state more than 0.05 eV lower."}}}, "HSE06": {"method": {"name": "HSE06 supercell at one k-point, with the atoms relaxed from where r²SCAN left them after a search in PBEsol, and corrected for its size, with r²SCAN's changes of energy in a larger supercell of 190 atoms", "program": "Our DFT code, after the semilocal runs in VASP 6.6.1, with our own scripts for the search, the relaxations and the size correction", "known_error": "As it's run here, 19 levels of single donors were 0.10 eV from measured ones on average, or 32% of their mean depth. It gave no value for 1 more, which may be the harder ones. The tests of the method as it's run here weren't blind: the calculation, and our rules for which values count, were refined after results on those cases had been seen, though nothing was fitted to them. With an earlier build of VASP, no larger supercell and the atoms held, a blind test missed our pass mark on 20 donors, whose depths were 0.13 eV from measured ones on average (59% of the mean depth)."}, "values": {"host_band_gap_eV": 5.13, "stable_charges": [1, 0], "further_charges_may_be_stable": true, "transition_levels": [{"charges": "+1/0", "above_valence_band_eV": 4.57, "below_conduction_band_eV": 0.56}]}}, "DD-RSH-CAM": {"method": {"name": "DD-RSH-CAM supercell at one k-point, with the atoms relaxed from where r²SCAN left them after a search in PBEsol, and corrected for its size, with r²SCAN's changes of energy in a larger supercell of 190 atoms", "program": "Our DFT code, after the semilocal runs in VASP 6.6.1, with our own scripts for the search, the relaxations and the size correction", "known_error": "As it's run here, 20 levels of single donors were 0.15 eV from measured ones on average, or 50% of their mean depth, and mostly too deep. The tests of the method as it's run here weren't blind: the calculation, and our rules for which values count, were refined after results on those cases had been seen, though nothing was fitted to them. With an earlier build of VASP, no larger supercell and the atoms held, a blind test missed our pass mark on 17 donors, whose depths were 0.19 eV from measured ones on average (79% of the mean depth)."}, "values": {"host_band_gap_eV": 6.19, "stable_charges": [1, 0], "further_charges_may_be_stable": true, "transition_levels": [{"charges": "+1/0", "above_valence_band_eV": 5.28, "below_conduction_band_eV": 0.91}], "capture_of_a_carrier": {"charge_before": 0, "captures": "hole", "zero_phonon_line_eV": 5.28, "relaxation_energy_eV": 0.98, "mean_phonon_energy_meV": 89, "huang_rhys_factor": 10.9, "classical_barrier_to_nonradiative_capture_eV": 4.74, "emission_peak_if_radiative_eV": 4.31, "emission_width_at_300_K_eV": 0.72}}}}, "formation_energy_from_the_elements_in_mid_gap": {"about": "The guest comes from its element at 0 K, and any atom that it replaces returns to its own, so no compound limits their chemical potentials. The Fermi level is in the middle of HSE06's gap, and each method has its own lowest charge there. The elements have r²SCAN's structures and magnetic orders in each method, but for weak moments and moves worth under 0.05 eV, and any change that r²SCAN found in a larger supercell is added in each. Unless it's noted otherwise, the r²SCAN and rev-vdW-DF2 values are VASP's, shifted by our DFT code's difference from it on single points in r²SCAN. The HSE06 value comes from the same code and supercells as its levels, with no dispersion forces. The rev-vdW-DF2 value comes from single points in VASP on r²SCAN's structures and spins, at each charge within 0.5 eV of the lowest in r²SCAN. HSE06's and rev-vdW-DF2's formation energies haven't been checked against measurements. The shift of VASP's values is 0.26 eV downwards.", "r²SCAN": {"program": "VASP, shifted towards our DFT code", "charge": 1, "energy_eV": -1.67}, "HSE06": {"program": "our DFT code", "charge": 1, "energy_eV": -1.6, "by_charge_with_fermi_level_at_valence_band_top_eV": {"+1": -4.17, "0": 0.4}}, "rev-vdW-DF2": {"program": "VASP, shifted towards our DFT code", "charge": 1, "energy_eV": -1.58}, "agreement": {"on_the_sign": "they agree", "spread_eV": 0.09, "spread_as_percent_of_the_mean_size": 6}}, "explaining_quantities": {"about": "These are for the first supercell, and the charges that came out stable, except those whose energy is only an estimate. Each functional relaxes from the last one's structure, and stops once it's predicted to gain under 8 meV more (16 in r²SCAN, after its first step), so distances may be a few hundredths of an Å off its own minimum, or still the last one's. One k-point can split bonds that should be equal, by as much as 6% for a soft centre in a narrow gap, and so a splitting of that size doesn't show a real distortion. A guest's move off its site may be false too. Orbitals are Kohn–Sham ones at the supercell's one k-point, which misses the band edges, and count from that functional's own valence-band top with no correction for the cell's charge, so they aren't transition levels. The nearest atoms needn't all be bonded.", "host_band_edges_on_r²SCAN's_structure_with_the_mean_potentials_aligned": {"r²SCAN": {"valence_band_top_eV": 0.0, "conduction_band_bottom_eV": 3.94}, "HSE06": {"valence_band_top_eV": -0.71, "conduction_band_bottom_eV": 4.32}}, "host_static_permittivity_in_r²SCAN_principal_values": [24.3, 39.6, 39.6], "r²SCAN": {"moments_and_shares": "within VASP's atomic spheres", "nearest_atoms_of_the_replaced_atom_Å": {"O": [2.03, 2.03, 2.03, 2.23, 2.23, 2.23]}, "by_charge": {"+1": {"nearest_atoms_Å": {"O": [2.28, 2.28, 2.28, 2.56, 2.57, 2.57]}, "guest_off_its_site_Å": 0.5, "largest_move_of_a_host_atom_Å": 0.38, "the_cell's_moment_μB": 0, "highest_filled_orbital": {"eV": 0.09, "percent_on_the_guest": 3}, "lowest_empty_orbital": {"eV": 3.85, "percent_on_the_guest": 0}}, "0": {"is_settled": false, "nearest_atoms_Å": {"O": [2.26, 2.27, 2.29, 2.56, 2.56, 2.56]}, "guest_off_its_site_Å": 0.45, "largest_move_of_a_host_atom_Å": 0.39, "percent_of_the_trapped_carrier_on_the_guest": 0}}}, "HSE06": {"moments_and_shares": "Hirshfeld's and Voronoi's, in our DFT code", "nearest_atoms_of_the_replaced_atom_Å": {"O": [2.06, 2.06, 2.06, 2.24, 2.25, 2.25]}, "by_charge": {"+1": {"nearest_atoms_Å": {"O": [2.28, 2.28, 2.28, 2.57, 2.58, 2.58]}, "guest_off_its_site_Å": 0.48, "largest_move_of_a_host_atom_Å": 0.33, "the_cell's_moment_μB": 0, "highest_filled_orbital": {"eV": 0.06, "percent_on_the_guest": 2}, "lowest_empty_orbital": {"eV": 5.15, "percent_on_the_guest": 0}}, "0": {"nearest_atoms_Å": {"O": [2.28, 2.28, 2.29, 2.6, 2.6, 2.62, 2.79, 2.83]}, "guest_off_its_site_Å": 0.52, "largest_move_of_a_host_atom_Å": 0.38, "the_cell's_moment_μB": 1, "moment_on_the_guest_μB": 0.01, "highest_filled_orbital": {"eV": 4.27, "percent_on_the_guest": 0}, "lowest_empty_orbital": {"eV": 5.04, "percent_on_the_guest": 0}}}}, "DD-RSH-CAM": {"moments_and_shares": "Hirshfeld's and Voronoi's, in our DFT code", "nearest_atoms_of_the_replaced_atom_Å": {"O": [2.08, 2.08, 2.08, 2.25, 2.26, 2.26]}, "by_charge": {"+1": {"nearest_atoms_Å": {"O": [2.29, 2.29, 2.29, 2.56, 2.57, 2.57]}, "guest_off_its_site_Å": 0.46, "largest_move_of_a_host_atom_Å": 0.32, "the_cell's_moment_μB": 0, "highest_filled_orbital": {"eV": 0.03, "percent_on_the_guest": 1}, "lowest_empty_orbital": {"eV": 6.21, "percent_on_the_guest": 0}}, "0": {"nearest_atoms_Å": {"O": [2.29, 2.29, 2.3, 2.54, 2.55, 2.57]}, "guest_off_its_site_Å": 0.42, "largest_move_of_a_host_atom_Å": 0.34, "the_cell's_moment_μB": 1, "moment_on_the_guest_μB": 0.01, "highest_filled_orbital": {"eV": 4.16, "percent_on_the_guest": 0}, "lowest_empty_orbital": {"eV": 6.17, "percent_on_the_guest": 0}}}}}, "structure": {"host": {"relaxed_in": "r²SCAN", "relaxed_by": "our DFT code", "cell": {"a": 5.138, "c": 13.884}, "sites": [["Li", "6a", 0, 0, 0], ["Nb", "6a", 0, 0, 0.2181], ["O", "18b", 0.0448, 0.3435, 0.2812]], "starting_structure": "a measured one from the Crystallography Open Database"}, "defect_in_r²SCAN": {"supercell_vectors_Å": [[-5.138, -8.899, 0.0], [-10.275, 0.0, 0.0], [-5.138, -2.966, -9.256]], "the_16_nearest_atoms_from_the_guest_by_charge_Å": {"+1": [["O", 2.25, 0.08, -0.3], ["O", -1.2, 1.91, -0.3], ["O", -1.07, -1.99, -0.29], ["O", 0.96, 1.26, 2.01], ["O", 0.61, -1.47, 2.01], ["O", -1.59, 0.19, 2.02], ["O", 0.64, 1.49, -2.43], ["O", 0.96, -1.32, -2.42], ["O", -1.63, -0.19, -2.43], ["O", 1.61, 2.75, -0.2], ["O", 1.57, -2.78, -0.21], ["O", -3.21, 0.02, -0.21], ["Nb", 2.68, 1.51, 1.21], ["Nb", -2.65, 1.57, 1.21], ["Nb", -0.05, -3.08, 1.21], ["Nb", 2.7, -1.58, -1.17]], "0, not settled": [["O", 2.22, 0.15, -0.35], ["O", -1.1, -1.95, -0.37], ["O", -1.19, 1.92, -0.35], ["O", 0.95, 1.34, 1.96], ["O", -1.62, 0.25, 1.97], ["O", 0.57, -1.41, 2.06], ["O", 0.93, -1.26, -2.48], ["O", -1.65, -0.13, -2.49], ["O", 0.65, 1.55, -2.48], ["O", 1.56, -2.67, -0.25], ["O", -3.23, 0.08, -0.27], ["Nb", -0.05, -3.07, 1.09], ["O", 1.6, 2.83, -0.26], ["Nb", 2.68, 1.55, 1.13], ["Nb", -2.65, 1.63, 1.16], ["Nb", 2.7, -1.51, -1.24]]}}}, "notes": {"on all the methods": ["Charges from +1 to −1 were calculated, in a supercell of 80 atoms whose images lie 10.3 Å apart. There, at one mean-value k-point, away from Γ, VASP relaxed 28 defect structures with PBEsol, and then, with r²SCAN, the best at each charge that the defect held. A relaxation stops, often at its first step in the second functional, once it is predicted to gain under 4 meV more in the first or 8 meV in the second (16 after its first step), and that gain is counted. One that runs out of steps may have up to 50 meV left. The size correction (after Kumagai and Oba) uses a static permittivity of 24 to 40 by axis. Of the structures in PBEsol, 16 began from random distortions, at charges of +1 and 0, and four of these came to no usable end. Where PBEsol left other forms near the best there, the lowest few were relaxed in r²SCAN too. That stage found no clearly lower state that is counted.", "At a charge of −1 the extra electrons spread widely from each of the search's usual starting structures that settled in PBEsol, whose conduction band lies too low. So four distorted starting structures were relaxed again at a k-point where that band lies 0.20 eV higher. None gave a settled structure with those electrons localised in the gap. A DX centre isn't ruled out.", "Only the nearest neighbours are listed, so longer bonds may be left out.", "Every value leaves out spin–orbit coupling, which in r²SCAN narrows the host's gap by 0.04 eV (1%).", "The host was relaxed with its symmetry kept. On a coarser k-mesh that both codes took, VASP's gap with the supercell's PAW files differs from our DFT code's in HSE06 by −0.108 eV (−2.2%), and in DD-RSH-CAM by −0.125 eV (−2.1%). The conduction-band bottom is set by our DFT code's gap, so depths below it from VASP's cells would change by as much against VASP's own.", "DD-RSH-CAM's share of exact exchange comes from the electronic permittivity in r²SCAN, and wasn't made self-consistent. Fitted to the screening in the random-phase approximation on r²SCAN's bands, its inverse range is 1.40 Å⁻¹.", "The search can still miss a lower structure. In 91 settled defects of a random sample, twelve further random starting structures at each charge that they held lowered the least energy at some Fermi level by over 0.1 eV in 11, in r²SCAN's first supercell. The median of those falls was 0.4 eV (17% of the gap), and the largest 1.9 eV. Counting unstable charges too, 27 of 424 states fell by over 0.1 eV. This record's values include no such further random structures.", "To scale any error here, 0.1 eV is 2% of this crystal's gap in HSE06. The tests and other runs of ours that the methods' notes cite mostly used earlier builds of the programs."], "on r²SCAN": ["Aligned by the mean electrostatic potential, HSE06's valence-band top lies 0.71 eV below r²SCAN's, and its conduction-band bottom 0.38 eV above r²SCAN's, whose gap is 3.94 eV with the supercell's settings. Unless it is said below, a deep level stays put while those edges move, so its depth changes by that edge's shift.", "With r²SCAN, VASP also relaxed the states that are stable or nearly so in a larger supercell, of 190 atoms whose images lie 13.7 Å apart, and corrected them likewise. That changed their energies by −0.02 eV at +1, −0.03 eV at 0 and −0.11 eV at 0 with the electron trapped. The results include those changes, while the structures are the first cell's. Any other charge takes the change of the nearest one that was repeated without a trapped carrier. Counting from the valence-band top, the first cell alone gave (+1/0) at 4.60 eV. Not all of that is settled.", "It isn't known whether the defect can turn negative.", "At a charge of +1, it has 6 O at 2.28 to 2.57 Å, where Li had 6 O at 2.05 to 2.24 Å, and lies 0.5 Å off the site. At a charge of 0 the defect has the localised electron. 49% of its orbital is on one Nb, with 23% in all on three more Nb nearby. The first Nb's 6 bonds to O, of 1.89 to 2.17 Å, change by between −0.04 and +0.10 Å.", "The following capture's numbers are only for information, and aren't settled, since the energy of one of its two charges isn't. At a charge of 0 the defect can capture a hole from the valence-band top, which frees 4.51 eV. The atoms then move, by 1.9 amu^½ Å in mass-weighted distance, and give 0.69 eV to phonons, so the emission peaks at 3.83 eV. That relaxation includes its change of −0.10 eV from the first supercell to the larger one in r²SCAN. Of the first supercell's 0.79 eV, 0.31 eV is the correction for the cell's size, mostly for the ions' polarisation beyond it. The motion and its forces are only those within the cell. By the forces that set off that motion, the phonons' mean energy is 82 meV, and so the Huang–Rhys factor is 8.3. That makes the band 0.56 eV wide at half its height in the cold, and 0.58 eV at 300 K. The two states' parabolas cross 5.3 eV up, which is the classical barrier to capture without light. Any error in HSE06's gap passes into these energies.", "At a charge of 0 the electron is loosely trapped. In our tests such ones came out up to 1.1 eV deeper than in HSE06, so that charge's energy and levels aren't settled.", "These numbers aren't settled, and are only for information. With the Fermi level at the valence-band top, the formation energy came out at 2.24 eV at a charge of 0. A localised carrier's energy is from an orbital of the distorted cell without it, and moves with its band edge from r²SCAN to HSE06. Counted from the valence-band top, the runs put the level (+1/0) at 4.51 eV.", "O₂ is taken as no richer than at 1000 K and 1 bar, and all else is at 0 K. With the Fermi level less than 2.27 eV above the valence-band top its energy is below zero, so it would form until it had pushed the Fermi level back.", "In such a compound of Nb, HSE06's gap may be too wide as well as too narrow, and the levels' depths err with it. The edges' error also passes into the formation energies of charged states, and of those with a shallow or localised carrier.", "The chemical potentials rest on energies at 0 K in r²SCAN, by our DFT code, of the elements, the host and any competing phases, each relaxed within its symmetry and searched for lower magnetic states in small cells. Those phases were picked from lists of known and predicted crystals by earlier calculations and learned potentials' estimates, so one may have been missed. Unmeasured cells that seem to be only the host with a little of the guest weren't counted."], "on HSE06": ["Our DFT code then relaxed the perfect cell and three of the defect's structures in HSE06, on the same lattice. The perfect cell's atoms moved by up to 0.06 Å, which gained 0.96 eV, and the defect's structures were given the same moves beforehand. The valence-band top and the gap of 5.13 eV are HSE06's by our DFT code for the crystal's own cell, whose atoms were relaxed likewise, but on a k-mesh and with its symmetry kept. That widened the gap by 0.10 eV.", "At each structure's end our DFT code searched for a lower electronic state, with the net spin free. The atoms were held in that search, so it can miss a state that is lower only once they have moved. For the states that count it found none more than 0.03 eV lower.", "With r²SCAN, VASP also relaxed the states that are stable or nearly so in a larger supercell, of 190 atoms whose images lie 13.7 Å apart, and corrected them likewise. That changed their energies by −0.02 eV at +1 and −0.11 eV at 0. HSE06 wasn't run in that cell, and its energies at those charges are given the same changes. Any other charge takes the change of the nearest one that was repeated without a trapped carrier. Where its own electron is spread and not trapped, that state takes the change of the one without it.", "No negative state was found to be stable in the gap (but no starting structure put a second electron into the first one's distortion).", "Counting from the valence-band top, the study from r²SCAN's energies, in HSE06's gap of 5.03 eV on r²SCAN's structure, has (+1/0) at 4.51 eV. That study's energy at a charge of 0 isn't plain r²SCAN's, whose self-interaction tends to spread a carrier. The trapped electron's energy is taken from its orbital, as calculated in the same structure without that carrier. Not all of that study's levels are settled.", "At a charge of +1, it has 6 O at 2.28 to 2.58 Å, where Li had 6 O at 2.09 to 2.26 Å, and lies 0.5 Å off the site. At a charge of 0, with one unpaired electron and 77% of the atoms' spin on six Nb, it has 6 O at 2.28 to 2.62 Å, where Li had 6 O at 2.09 to 2.26 Å, and lies 0.5 Å off the site.", "The defect's own relaxation in HSE06 gained 0.07 eV at +1 and 0.07 eV at 0. With self-interaction taken out, the study in r²SCAN traps an electron 0.52 eV from the conduction-band bottom, at a charge of 0. Methods can differ by half an eV or more on such a carrier, even on one structure.", "Of that relaxation, 0.23 eV is the correction for the cell's size, mostly for the ions' polarisation beyond it. The motion and its forces are only those within the cell. By the forces that set off that motion, the phonons' mean energy is 52 meV, and so the Huang–Rhys factor is 9.6. That makes the band 0.38 eV wide at half its height in the cold, and 0.43 eV at 300 K. The two states' parabolas cross 8.3 eV up, which is the classical barrier to capture without light. Any error in HSE06's gap passes into these energies. Stiff modes rule the phonons' mean energy, so the Huang–Rhys factor is a lower bound. This hybrid's light, as it's calculated here, wasn't checked against measurement.", "In such a compound of Nb, HSE06's gap may be too wide as well as too narrow, and the levels' depths err with it."], "on DD-RSH-CAM": ["Our DFT code then relaxed the perfect cell and three of the defect's structures in DD-RSH-CAM, on the same lattice. The perfect cell's atoms moved by up to 0.08 Å, which gained 1.75 eV, and the defect's structures were given the same moves beforehand. The valence-band top and the gap of 6.19 eV are DD-RSH-CAM's by our DFT code for the crystal's own cell, whose atoms were relaxed likewise, but on a k-mesh and with its symmetry kept. That widened the gap by 0.16 eV. DD-RSH-CAM's share of exact exchange falls from 100% at short range to 20% at long range, which is the inverse of the crystal's electronic permittivity, and is half way between at 0.3 Å. Where a band edge is made of d levels whose shell isn't full, DD-RSH-CAM's gap can be far too wide: by 1 to 3 eV in the monoxides from MnO to NiO (Liu et al., 2020, J. Phys.: Condens. Matter 32, 015502). In our tests it is 0.7 eV too wide in TiO₂, whose shell is empty, and in LiCoO₂, whose cobalt has no moment, it is 6.5 eV where HSE06 gives 4.2.", "At each structure's end our DFT code searched for a lower electronic state, with the net spin free. The atoms were held in that search, so it can miss a state that is lower only once they have moved. For the states that count it found none more than 0.03 eV lower.", "With r²SCAN, VASP also relaxed the states that are stable or nearly so in a larger supercell, of 190 atoms whose images lie 13.7 Å apart, and corrected them likewise. That changed their energies by −0.02 eV at +1 and −0.11 eV at 0. DD-RSH-CAM wasn't run in that cell, and its energies at those charges are given the same changes. Any other charge takes the change of the nearest one that was repeated without a trapped carrier. Where its own electron is spread and not trapped, that state takes the change of the one without it.", "As the Fermi level rises through the gap, the defect's charge goes from +1 to 0. (+1/0) lies 5.28 eV above the valence-band top and 0.91 eV below the conduction-band bottom. No negative state was found to be stable in the gap (but no starting structure put a second electron into the first one's distortion).", "Counting from the valence-band top, the study from r²SCAN's energies, in HSE06's gap of 5.0 eV, has (+1/0) at 4.51 eV. That puts (+1/0) 0.52 eV below HSE06's conduction-band bottom. That study's energy at a charge of 0 isn't plain r²SCAN's, whose self-interaction tends to spread a carrier. The trapped electron's energy is taken from its orbital, as calculated in the same structure without that carrier. Not all of that study's levels are settled.", "At a charge of +1, it has 6 O at 2.29 to 2.57 Å, where Li had 6 O at 2.10 to 2.27 Å, and lies 0.5 Å off the site. At a charge of 0, with one unpaired electron and 66% of the atoms' spin on one Nb, it has 6 O at 2.29 to 2.57 Å, where Li had 6 O at 2.10 to 2.27 Å, and lies 0.4 Å off the site.", "The defect's own relaxation in DD-RSH-CAM gained 0.13 eV at +1 and 0.16 eV at 0. With self-interaction taken out, the study in r²SCAN traps an electron 0.52 eV from the conduction-band bottom, at a charge of 0. Methods can differ by half an eV or more on such a carrier, even on one structure.", "At a charge of 0 the defect can capture a hole from the valence-band top, which frees 5.28 eV. The atoms then move, by 1.9 amu^½ Å in mass-weighted distance, and give 0.98 eV to phonons, so the emission peaks at 4.31 eV. Of that relaxation, 0.31 eV is the correction for the cell's size, mostly for the ions' polarisation beyond it. The motion and its forces are only those within the cell. By the forces that set off that motion, the phonons' mean energy is 89 meV, and so the Huang–Rhys factor is 11. That makes the band 0.70 eV wide at half its height in the cold, and 0.72 eV at 300 K. The two states' parabolas cross 4.7 eV up, which is the classical barrier to capture without light. Any error in DD-RSH-CAM's gap passes into these energies. Stiff modes rule the phonons' mean energy, so the Huang–Rhys factor is a lower bound. This hybrid's light, as it's calculated here, wasn't checked against measurement."]}, "run_times": ["HSE06 single point, with a search for lower states, in our DFT code, 2 runs (80 atoms): 148 to 359 s each on 8 vCPUs (AMD EPYC, Intel Xeon).", "HSE06 relaxation, with a search for lower states, in our DFT code, 4 runs (80 atoms): 281 to 2,236 s each on 8 vCPUs (AMD EPYC, Intel Xeon).", "HSE06 band edges of the host in our DFT code (10 atoms): 14 s on 16 vCPUs (AMD EPYC).", "HSE06 relaxation of the host's own cell in our DFT code (10 atoms): 31 s on 8 vCPUs (AMD EPYC).", "HSE06 band edges of the host in our DFT code (10 atoms): 104 s on 8 vCPUs (Intel Xeon).", "DD-RSH-CAM single point, with a search for lower states, in our DFT code, 2 runs (80 atoms): 376 to 384 s each on 8 vCPUs (AMD EPYC, Intel Xeon).", "DD-RSH-CAM relaxation, with a search for lower states, in our DFT code, 4 runs (80 atoms): 386 to 3,137 s each on 8 vCPUs (AMD EPYC, Intel Xeon).", "DD-RSH-CAM band edges of the host in our DFT code (10 atoms): 30 s on 16 vCPUs (AMD EPYC).", "DD-RSH-CAM relaxation of the host's own cell in our DFT code (10 atoms): 57 s on 8 vCPUs (AMD EPYC).", "DD-RSH-CAM band edges of the host in our DFT code (10 atoms): 84 s on 8 vCPUs (Intel Xeon).", "HSE06 single point of a reference in our DFT code, 2 runs (1 atoms): 10 to 17 s each on 8 vCPUs (AMD EPYC).", "r²SCAN single point, with a search for lower states, in our DFT code, 3 runs (80 atoms): 29 to 40 s each on 8 vCPUs (AMD EPYC).", "r²SCAN single point of a reference in our DFT code, 2 runs (1 atoms): 3 s each on 8 vCPUs (AMD EPYC)."]}